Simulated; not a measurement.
{"formula": "Sr3CaFe4O12", "space_group": "Amm2", "property": "plasma frequency and Fermi velocity", "method": {"name": "r²SCAN+U (U = 2.5 eV on Fe)", "program": "The DFT code and BoltzTraP2 26.3.1", "known_error": "In our tests on 28 metals, its plasma frequencies missed the measured ones by 13% in the median and were mostly too high, most of all in the magnets Fe and FeSn, at 1.7 and 2.6 times the measured."}, "notes": ["BoltzTraP2 interpolated the bands from 5364 irreducible k-points. The sums over the Fermi surface are at 300 K, without spin–orbit coupling. The plasma frequency is Drude's, unscreened. All electrons are taken to have one mean free path λ, which isn't calculated. Correlations that make electrons heavier are left out.", "These figures depend on the U, and this method can leave a real Mott insulator metallic.", "These are the figures of the magnetic order that is given, and can change much with that order.", "The remaining notes are on the crystal's structure and ground state.", "r²SCAN+U can choose the wrong magnetic order, or give one to a crystal that really has none."], "caution": "The crystal's structure or ground state is in some doubt; see the notes after the results.", "structure": {"cell": {"a": 7.654, "b": 7.646, "c": 7.694}, "sites": [["Sr", "2a", 0, 0, 0], ["Sr", "2a", 0, 0, 0.4981], ["Sr", "2b", 0.5, 0, 0.502], ["Ca", "2b", 0.5, 0, 0.0062], ["Fe", "8f", 0.2518, 0.25, 0.2509], ["O", "4c", 0.2309, 0, 0.2467], ["O", "4c", 0.2777, 0, 0.7614], ["O", "4d", 0, 0.2295, 0.75], ["O", "4e", 0.5, 0.2232, 0.2442], ["O", "8f", 0.2529, 0.2466, 0.5007]], "relaxed_in": "r²SCAN+U (U = 2.5 eV on Fe)", "starting_structure": "a calculated one from the Materials Project"}, "values": {"plasma_frequency_eV": 3.17, "rms_fermi_velocity_1e5_m_per_s": 6.27, "resistivity_times_mean_free_path_1e-16_ohm_m2": 32.2, "lowest_plasma_frequency_eV": 3.11, "highest_plasma_frequency_eV": 3.26, "resistivity_times_mean_free_path_along_best_axis_1e-16_ohm_m2": 30.9, "resistivity_times_mean_free_path_along_worst_axis_1e-16_ohm_m2": 33.2, "spin_polarisation_of_current_percent": 100}, "ground_state": {"method": "r²SCAN+U", "program": "dft", "energy_above_hull_meV_per_atom": 12, "magnetic_order": "ferromagnetic"}, "notes_on_the_results": {"notes": ["The plasma frequency is 3.26 eV along c, 3.14 along a and 3.11 along b, with a root mean square of 3.17.", "The resistivity times λ is 30.9 × 10⁻¹⁶ Ω m² along c, 32.4 along a and 33.2 along b, with a harmonic mean of 32.2.", "The mean plasma frequency is 3.17 eV for the majority spin and 0.00 eV for the minority spin, which add in squares. In these sums the two spins have 0.11 and 0.00 states per eV and atom. With one relaxation time, the current's spin polarisation is 100%, in favour of the majority spin.", "The remaining notes are on the crystal's structure and ground state.", "The crystal's relaxation began in space group Pm with 20 atoms in the primitive cell, and ended within 0.03 Å of the higher symmetry of space group Amm2.", "The crystal comes out as a metal with its U, which suits insulators: a U favours moments, and an order of charges or orbitals that would open a gap can be missed."]}, "run_times": {"this_property": ["r²SCAN+U single point with band energies, 26 runs (20 atoms, 392 k-points, spin-polarised): from 1.9 min (bands at 350 k-points) to 2.7 min (bands at 413 k-points) on 16 vCPUs (AMD EPYC), summing to 60 min.", "BoltzTraP2, band interpolation and Boltzmann transport, 4 runs (20 atoms): from 6 s (10 bands, 108 irreducible k-points) to 20 s (12 bands, 1,885 irreducible k-points) on 4 vCPUs (AMD EPYC), summing to 44 s.", "BoltzTraP2, band interpolation and Boltzmann transport (20 atoms, 12 bands, 5,364 irreducible k-points): 79 s on 32 vCPUs (Intel Xeon).", "Together these used 17 vCPU-hours."]}}